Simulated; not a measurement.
{"formula": "BaCuSbSe3", "space_group": "P2_1/m", "property": "band gap", "method": {"name": "HSE06, without phonons or spin–orbit coupling, but for the values that name the coupling", "program": "dft", "known_error": "In our tests on 80 compounds of Cu or Ag, HSE06 missed the measured gap by 0.35 eV on average, and was usually too narrow."}, "notes": ["The change that spin–orbit coupling makes to the gap is from HSE06 made self-consistent with it.", "Coordinates of k are in the reciprocal axes of the conventional cell."], "structure": {"cell": {"a": 8.827, "b": 4.147, "c": 9.121, "beta": 105.07}, "sites": [["Ba", "2e", 0.1887, 0.25, 0.2479], ["Cu", "2e", 0.0717, 0.25, 0.5805], ["Sb", "2e", 0.6688, 0.25, 0.1545], ["Se", "2e", 0.1117, 0.25, 0.8658], ["Se", "2e", 0.5512, 0.25, 0.8268], ["Se", "2e", 0.7861, 0.25, 0.4733]], "relaxed_in": "r²SCAN+rVV10", "starting_structure": "a calculated one from the Alexandria database"}, "values": {"band_gap_eV": 1.37, "gap_type": "indirect, but nearly direct", "valence_top_at": "zone-boundary point k = (0, 0, 0.5)", "conduction_bottom_at": "zone-boundary point k = (0.5, 0, 0)", "least_direct_gap_eV": 1.39, "least_direct_gap_at": "zone-boundary point k = (0.5, 0, 0)", "band_gap_with_spin_orbit_eV": 1.25, "least_direct_gap_with_spin_orbit_eV": 1.26}, "ground_state": {"method": "r²SCAN+rVV10", "program": "dft", "energy_above_hull_meV_per_atom": 47, "band_gap_eV": 0.72, "band_gap_with_spin_orbit_eV": 0.65, "magnetic_order": "none"}, "notes_on_the_results": {"notes": ["The remaining notes are on the crystal's structure and ground state.", "The crystal lies 47 meV per atom above another structure of this formula, one built by analogy with a form of BaCuSbS₃, in space group Pbam."]}, "run_times": {"this_property": ["HSE06 single point with band energies, 2 runs (12 atoms, bands at 2 k-points): 15 s (12 k-points) and 24 s (48 k-points) on 16 vCPUs.", "HSE06+SOC single point with band energies (12 atoms, 12 k-points, bands at 2 k-points): 2.9 min on 32 vCPUs (Intel Xeon).", "Together these used 1.7 vCPU-hours."]}}